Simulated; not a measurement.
{"formula": "BaGd2Te4", "space_group": "Pnma", "property": "electric field gradients and quadrupole couplings", "method": {"name": "r²SCAN+rVV10", "program": "dft", "known_error": "In our tests on 74 crystals, none a known magnet or with a U, 83 quadrupole couplings lay typically 10% from the measured ones, but small ones can be far off, and in four salts with nearly degenerate d orbitals Fe's Mössbauer splittings were mostly 1.6 to 3 times too large."}, "notes": ["The gradients are for atoms at rest. Vzz is the tensor's principal value of largest size. A coupling is the size of eQVzz/h, for the isotope's tabulated quadrupole moment Q (Stone, IAEA, INDC(NDS)-0833, 2021). A site's number counts its element's sites in the structure's order.", "Spin–orbit coupling is left out, which can move the gradients at and beside Gd and Te. In our tests it moved some heavy elements' by next to nothing, and Bi's in Bi₂Se₃ by over half.", "The gradient at Gd1 and Gd2 is less sure than the known error says: in our tests on three metals, Gd's was 0.4 to 1.6 times the measured one.", "The gradients are those of the magnetic state, whose order, uneven filling of the orbitals or slight distortion can give a site a gradient or an asymmetry that the structure's symmetry forbids. Where it makes a site's atoms differ, the largest is given. An NQR line leaves out the hyperfine field of that order, which would split it.", "The remaining notes are on the crystal's structure and ground state.", "Without spin–orbit coupling, a narrow gap in r²SCAN+rVV10 of a compound of Sb, Te, Hg or Tl can be too wide as well as too narrow.", "With spin–orbit coupling a gap in r²SCAN+rVV10 is usually too narrow, so it needn't be nearer the real one than the gap without.", "r²SCAN+rVV10 can choose the wrong magnetic order, or give one to a crystal that really has none."], "caution": "Some of these results are doubtful; see the notes after them.", "values": {"sites": {"Ba": {"Vzz_1e21_V_per_m2": -0.77, "asymmetry": 0.93, "Vzz_axis": "at 79° to its shortest bond (to Te)", "isotope": "137Ba", "quadrupole_coupling_size_MHz": 4.42, "highest_NQR_line_MHz": 2.51}, "Gd1": {"Vzz_1e21_V_per_m2": -2.82, "asymmetry": 0.79, "isotope": "155Gd", "quadrupole_coupling_size_MHz": 86.7, "highest_NQR_line_MHz": 47.6}, "Gd2": {"Vzz_1e21_V_per_m2": -0.25, "asymmetry": 0.97, "isotope": "155Gd", "quadrupole_coupling_size_MHz": 7.7, "highest_NQR_line_MHz": 4.41}, "Te1": {"Vzz_1e21_V_per_m2": -4.34, "asymmetry": 0.51}, "Te2": {"Vzz_1e21_V_per_m2": -2.91, "asymmetry": 0.27}, "Te3": {"Vzz_1e21_V_per_m2": -3.62, "asymmetry": 0.26}, "Te4": {"Vzz_1e21_V_per_m2": -5.6, "asymmetry": 0.19}}}, "structure": {"cell": {"a": 13.74, "b": 4.492, "c": 16.298}, "sites": [["Ba", "4c", 0.2396, 0.25, 0.1683], ["Gd", "4c", 0.0616, 0.25, 0.3908], ["Gd", "4c", 0.081, 0.25, 0.9031], ["Te", "4c", 0.0901, 0.25, 0.5777], ["Te", "4c", 0.2944, 0.25, 0.8355], ["Te", "4c", 0.3708, 0.25, 0.5288], ["Te", "4c", 0.4742, 0.25, 0.2838]], "relaxed_in": "r²SCAN+rVV10", "starting_structure": "a measured one from the Crystallography Open Database"}, "ground_state": {"method": "r²SCAN+rVV10", "program": "dft", "energy_above_hull_meV_per_atom": 0, "magnetic_order": "antiferromagnetic", "kind_of_order_is_decided_in_this_method": false}, "notes_on_the_results": {"notes": ["Where the asymmetry is near 1, Vzz's sign and axis say little.", "The remaining notes are on the crystal's structure and ground state.", "The magnetic order is undecided, since the lowest states are too close to rank with confidence.", "The gap depends on the order: in r²SCAN+rVV10 and on the same k-points, another state, with a net moment of 3.5 μB per formula unit, has a gap that is 0.06 eV narrower.", "The ground state's band edges weren't searched for again with spin–orbit coupling, so its gap with that may be too wide."]}, "run_times": {"this_property": ["r²SCAN+rVV10 single point with electric field gradients (28 atoms, 60 k-points, spin-polarised): 4.9 min on 16 vCPUs (AMD EPYC)."]}}